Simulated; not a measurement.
{"formula": "AgSbS2", "space_group": "C2/c", "property": "point defect", "of": {"defect": "interstitial Sb"}, "method": {"name": "HSE06 supercell at one k-point, with the atoms held where r²SCAN left them after a search in PBEsol, and corrected for its size", "program": "VASP 6.6.1, with our DFT code for the band gap and the permittivities, and pydefect 0.10.1 for the correction", "known_error": "This sort of defect wasn't checked systematically, but donors' levels deeper than 0.1 eV were 0.3 eV from measured ones on average, and anion vacancies' 0.5 eV."}, "notes": ["Charges from +3 to −1 were calculated, in a supercell of 80 atoms whose images lie 12.8 Å apart. There, at one mean-value k-point, away from Γ, VASP relaxed 20 defect structures with PBEsol, and then, with r²SCAN, the best at each charge that the defect held. A relaxation stops, often at its first step in the second functional, once it is predicted to gain under 4 meV more in the first or 8 meV in the second, and that gain is counted. One that runs out of steps may have up to 50 meV left. The size correction (after Kumagai and Oba) uses a static permittivity of 11 to 21 by axis.", "The search stops at a charge of +3, though the defect has more electrons to lose. So a level may be missing where the Fermi level is low.", "Each charge's spin was chosen in PBEsol, at a k-point that splits degenerate levels, so a higher one may be the true one. Only its likeliest places were calculated, so a lower one may have been missed. Only the nearest neighbours are listed, so longer bonds may be left out.", "The remaining notes are on the crystal's structure and ground state.", "r²SCAN puts Cu's and Ag's filled d levels too high, so such a compound's gap is typically 0.6 to 1.1 eV too narrow, and can close."], "caution": "Some of these results are doubtful; see the notes after them.", "values": {"host_band_gap_eV": 2.12, "stable_charges": [3, 2, 1, -1], "further_charges_may_be_stable": true, "transition_levels": [{"charges": "+3/+2", "above_valence_band_eV": 0.59, "below_conduction_band_eV": 1.53}, {"charges": "+2/+1", "above_valence_band_eV": 0.82, "below_conduction_band_eV": 1.3}, {"charges": "+1/-1", "above_valence_band_eV": 0.99, "below_conduction_band_eV": 1.13}]}, "structure": {"cell": {"a": 12.796, "b": 4.627, "c": 13.274, "beta": 98.65}, "sites": [["Ag", "4a", 0, 0, 0], ["Ag", "4e", 0, 0.4918, 0.25], ["Sb", "8f", 0.2451, 0.0244, 0.8722], ["S", "8f", 0.1087, 0.3075, 0.4142], ["S", "8f", 0.1439, 0.1522, 0.699]], "relaxed_in": "r²SCAN", "starting_structure": "a measured one from the Crystallography Open Database"}, "ground_state": {"method": "r²SCAN", "program": "our DFT code", "energy_above_hull_meV_per_atom": 0, "magnetic_order": "none"}, "notes_on_the_results": {"notes": ["VASP then ran HSE06 on five of the defect's structures and on the perfect cell, with the atoms held. Those are the states that were stable in r²SCAN or might become so, and the hybrid hasn't tested any other charge. The valence-band top is the perfect cell's highest level, moved by r²SCAN's step from its k-point to the true top, and the gap of 2.1 eV is HSE06's by our DFT code. These values leave out spin–orbit coupling, which narrows the ground state's gap by 0.03 eV.", "As the Fermi level rises through the gap, the defect's charge goes from +3 to +2, then +1, then −1. (+3/+2) lies 0.59 eV above the valence-band top and 1.53 eV below the conduction-band bottom. (+2/+1) lies 0.82 eV above the valence-band top and 1.30 eV below the conduction-band bottom. (+1/−1) lies 0.99 eV above the valence-band top and 1.13 eV below the conduction-band bottom. It takes more than one electron at once (negative U), and there the charge 0 lies 0.24 eV higher.", "Counting from the valence-band top, the study from r²SCAN's energies, in the same gap, has (+3/+2) at 0.50 eV; (+2/+1) at 0.91 eV; (+1/−1) at 1.04 eV.", "At a charge of +3, it has 4 S at 2.56 to 2.68 Å and 1 Ag at 2.86 Å, and one Ag atom has moved 1.4 Å away from it. At a charge of +2, with one unpaired electron and 41% of the atoms' spin on one Sb, it has 2 S at 2.42 to 2.52 Å and 1 Ag at 2.80 Å, and one Ag atom has moved 1.6 Å away from it. At a charge of +1, it has 2 S at 2.48 to 2.57 Å and 1 Ag at 2.72 Å, and one Ag atom has moved 1.4 Å away from it. At a charge of −1, it has 1 S at 2.38 Å, 1 Ag at 2.60 Å and 2 Sb at 2.86 to 2.90 Å, and one S atom has moved 1.5 Å away from it.", "The charge +2 is stable by only 0.11 eV, which is within this method's error, so it may not be stable at all.", "The remaining notes are on the crystal's structure and ground state.", "Learned potentials relaxed some other structures of this formula and put them higher, and DFT didn't calculate them, so one may still be lower."]}, "run_times": {"this_property": ["Our DFT code, r²SCAN single point (16 atoms, 30 k-points): 12 s on 4 vCPUs (AMD EPYC).", "Our DFT code, HSE06 single point with band energies (16 atoms, 30 k-points, bands at 4 k-points): 2.3 min on 16 vCPUs (AMD EPYC).", "Our DFT code, r²SCAN single point with band energies (16 atoms, 60 k-points, bands at 4 k-points): 20 s on 4 vCPUs (AMD EPYC).", "Our DFT code, r²SCAN DFPT Γ-point phonons, permittivity and Born charges with their ground state (16 atoms, 40 k-points, further k-points of its own for the field's response): 3.3 min on 16 vCPUs (AMD EPYC).", "pydefect, finite-size charge corrections, 26 runs: 2 to 3 s each on 4 vCPUs, summing to 56 s.", "Its runs, timed or not, include those on the perfect crystal, and the semilocal search for the defect's structures."]}}